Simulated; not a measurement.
{"formula": "Yb2Zr4O11", "space_group": "Cm", "property": "relaxed structure and formation energy", "method": {"name": "r²SCAN", "program": "our DFT code", "known_error": "On oxides and halides in our tests, it missed measured formation enthalpies by 0.07 eV per atom and volumes by 1% on average. Its competing phases and elements may have used any of our builds. Put on one zero, their energies agreed within 0.13 meV per atom in nine of ten, but about one magnetic run in fifty ended in another state."}, "notes": ["A learned potential took the relaxation's first steps, and DFT finished it. No distortion of lower symmetry was looked for, except any that an order of spins or orbitals brings, so the crystal may be unstable against one.", "The values with spin–orbit coupling rest on a further run, with no atom moved and the spins started along c. All the others leave it out. In our tests on six compounds, our DFT code and VASP differed by 0.01 eV per atom on average in the coupling's effect on the formation energy.", "The hull is built from a list of measured and predicted phases of these elements, in the same method. Most of those were relaxed by a learned potential and then loosely by DFT, which in a few left the potential's cell as it was.", "In our tests the cohesive energies of 22 transition metals missed by 0.4 eV per atom on average, and a compound carries its elements' errors in proportion.", "A label such as Zr1 counts that element's sites, in the structure's order.", "The formation energy is relative to fcc Yb, ω-Zr (lower in r²SCAN than its usual form) and O₂ molecules.", "Our list of phases has no other structure of this formula, so none was compared.", "r²SCAN binds trivalent Yb too weakly, by about 0.6 eV for each Yb atom beyond its usual error, and divalent YbCl₂ by 0.4, in our tests against measurement. It also puts Yb's filled 4f levels too high, which narrows the gap of a compound of divalent Yb or closes it.", "Its gap is called direct or indirect in the zone of the magnetic cell, which is twice as large as the crystal's primitive cell and folds its bands.", "Beside the open 4f shell of trivalent Ce, Eu or Yb, the gap in r²SCAN usually opens at the 4f levels, and was 4 to 8 times too narrow in our tests on five oxides.", "With spin–orbit coupling a gap in r²SCAN is usually too narrow, so it needn't be nearer the real one than the gap without.", "r²SCAN can choose the wrong magnetic order, or give one to a crystal that really has none."], "caution": "Some of these results are doubtful; see the notes after them.", "structure": {"cell": {"a": 6.331, "b": 10.894, "c": 6.29, "beta": 109.34}, "sites": [["Yb", "4b", 0, 0.163, 0], ["Zr", "2a", 0.0355, 0, 0.5031], ["Zr", "2a", 0.5006, 0, 0.9696], ["Zr", "4b", 0.4874, 0.1871, 0.4994], ["O", "2a", 0.1377, 0, 0.8552], ["O", "2a", 0.4079, 0, 0.6046], ["O", "2a", 0.8455, 0, 0.1423], ["O", "4b", 0.1193, 0.3198, 0.8568], ["O", "4b", 0.1341, 0.1635, 0.3832], ["O", "4b", 0.3393, 0.3547, 0.5729], ["O", "4b", 0.4196, 0.1412, 0.16]], "relaxed_in": "r²SCAN", "before_relaxation": {"source": "a guess, made by putting other elements into another crystal's structure, and relaxing or resizing it with learned potentials", "space_group": "Cm", "cell": {"a": 6.339, "b": 10.915, "c": 6.302, "beta": 109.38}, "sites": [["Yb", "4b", 0, 0.1631, 0], ["Zr", "2a", 0.0348, 0, 0.5024], ["Zr", "2a", 0.5001, 0, 0.9683], ["Zr", "4b", 0.4874, 0.187, 0.4992], ["O", "2a", 0.1382, 0, 0.8548], ["O", "2a", 0.407, 0, 0.6027], ["O", "2a", 0.8462, 0, 0.1413], ["O", "4b", 0.1183, 0.3204, 0.8568], ["O", "4b", 0.1333, 0.1637, 0.3831], ["O", "4b", 0.3395, 0.3547, 0.5742], ["O", "4b", 0.4178, 0.1419, 0.159]]}}, "values": {"formation_energy_eV_per_atom": -3.684, "energy_above_hull_meV_per_atom": 0, "cohesive_energy_eV_per_atom": 7.1, "band_gap_eV": 1.08, "gap_is_direct": true, "least_direct_gap_eV": 1.08, "density_g_per_cm3": 7.2, "volume_Å3_per_atom": 12.04, "magnetic_order": "antiferromagnetic", "kind_of_order_is_decided_in_this_method": false, "net_moment_μB_per_formula_unit": 0.0, "formation_energy_with_spin_orbit_eV_per_atom": -3.696, "band_gap_with_spin_orbit_eV": 0.85, "dimensions_of_bonding": 3, "is_polar": true, "nearest_neighbours_Å": {"Zr–O": 2.09, "Yb–O": 2.18}, "neighbours": {"Yb": "8 O at 2.18 to 2.55 Å [YbO₈ cube]", "Zr1 and Zr3": "7 O at 2.09 to 2.25 Å", "Zr2": "7 O at 2.09 to 2.30 Å", "O1 and O4": "2 Zr at 2.09 to 2.30 Å and 2 Yb at 2.18 to 2.30 Å", "O2": "4 Zr (1 at 2.17, 1 at 2.23 and 2 at 2.25 Å)", "O3 and O7": "2 Zr at 2.09 to 2.19 Å and 2 Yb at 2.34 to 2.52 Å", "O5": "3 Zr (1 at 2.11, 1 at 2.12 and 1 at 2.13 Å) and 1 Yb at 2.28 Å", "O6": "3 Zr (1 at 2.14 and 2 at 2.17 Å) and 1 Yb at 2.55 Å"}, "shortest_distances_of_other_pairs_Å": {"Zr–Zr": 3.4, "Yb–Zr": 3.52, "Yb–Yb": 3.55}, "lowest_mixture_of_other_formulas": [{"formula": "Yb4Zr3O12", "space_group": "P-1", "share_of_atoms": 0.559, "formation_energy_eV_per_atom": -3.623, "structure_is_by_analogy": true}, {"formula": "ZrO2", "space_group": "P2_1/c", "share_of_atoms": 0.441, "formation_energy_eV_per_atom": -3.742, "structure_is_from": "the Materials Project"}], "energy_above_that_mixture_meV_per_atom": -8}, "notes_on_the_results": {"notes": ["The lowest orders that were compared lie within 1 meV per magnetic atom of each other, so in this method the crystal would order only below about 10 K, if at all, unless other pairs of spins couple more strongly.", "Through its 8 O, Yb shares edges with 3 Yb and 9 Zr. Through their 7 O, Zr1 and Zr3 each share edges with 4 Yb and 5 Zr, and corners with 3 Zr. Through its 7 O, Zr2 shares edges with 6 Yb and 3 Zr, and corners with 3 Zr.", "The relaxed crystal is itself among the listed phases, one built by analogy.", "The magnetic order is undecided, since the lowest states are too close to rank with confidence.", "The gap depends on the order: in r²SCAN and on the same k-points, another state, with a net moment of 2.0 μB per formula unit, has a gap that is 0.15 eV narrower.", "Its band edges weren't searched for again with spin–orbit coupling, so its gap with that may be too wide."]}, "run_times": {"relaxation_and_ground_state": ["The learned potential PET-MAD, first guess at the structure, which DFT may not use (17 atoms): 13 s on 4 vCPUs (AMD EPYC).", "Our DFT code, r²SCAN single point, 3 runs (17 atoms): from 19 s (4×4×4 k-mesh, light settings) to 47 s (4×4×4 k-mesh, spin-polarised, light settings) on 4 vCPUs (Intel Xeon), summing to 1.9 min.", "Our DFT code, r²SCAN single point, 10 runs (spin-polarised): from 14 s (17 atoms, 4×4×4 k-mesh, light settings) to 81 s (34 atoms, 96 k-points) on 16 vCPUs, summing to 5.1 min.", "Our DFT code, r²SCAN relaxation (17 atoms, 100 k-points, spin-polarised, 8 steps): 49 s on 16 vCPUs (Intel Xeon).", "Our DFT code, r²SCAN single point with band energies, 3 runs (34 atoms, spin-polarised): from 31 s (18 k-points, bands at 11 k-points) to 3.5 min (96 k-points, bands at 86 k-points) on 16 vCPUs, summing to 4.8 min.", "Our DFT code, r²SCAN+SOC single point with band energies (34 atoms, 18 k-points, bands at 11 k-points): 63 s on 16 vCPUs (Intel Xeon).", "Together these used 3.3 vCPU-hours."]}}